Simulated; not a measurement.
{"formula": "Na5Gd4Si4O16F", "space_group": "I-4", "property": "piezoelectric response", "method": {"name": "r²SCAN, from the Berry phases and stresses of strained cells, the Born charges and the vibrations at Γ, at 0 K, with those charges from Berry phases, and with the electronic permittivity in HSE06, in its magnetic order", "program": "dft", "known_error": "In our tests of r²SCAN on three crystals like wurtzite, d₃₃ was 2 to 20% from the measured one, and a soft crystal's coefficients, or those whose electrons' and atoms' parts largely cancel, can be much further off; none of those tests was on a magnet."}, "notes": ["Perturbation theory here doesn't take r²SCAN with spin, so the electronic permittivity, on which k² and g rest in part, is HSE06's. In our tests HSE06's electronic permittivity was 5% below the measured one in MnO, and 7 to 25% below PBEsol+U's in four oxides.", "The coefficients are the independent ones of one domain, in Voigt's notation, with x along a and y in the plane of a and b. e is for a held strain, and d for a free crystal. Both change sign in the inverted crystal.", "The remaining notes are on the crystal's structure and ground state.", "The gap in r²SCAN is typically 20 to 30% too narrow, by our tests.", "r²SCAN can choose the wrong magnetic order, or give one to a crystal that really has none."], "caution": "The crystal's structure or ground state is in some doubt; see the notes after the results.", "structure": {"cell": {"a": 11.689, "c": 5.439}, "sites": [["Na", "2a", 0, 0, 0], ["Na", "8g", 0.0889, 0.3943, 0.4875], ["Gd", "8g", 0.1159, 0.8169, 0.4768], ["Si", "8g", 0.1031, 0.2474, 0.9893], ["O", "8g", 0.0345, 0.2101, 0.7413], ["O", "8g", 0.0482, 0.1851, 0.2287], ["O", "8g", 0.1079, 0.386, 0.0217], ["O", "8g", 0.2032, 0.7658, 0.062], ["F", "2b", 0, 0, 0.5]], "relaxed_in": "r²SCAN", "starting_structure": "a calculated one from the Materials Project"}, "values": {"largest_longitudinal_e_C_per_m2": 0.16, "largest_longitudinal_d_pC_per_N": 1.8, "largest_shear_d_pC_per_N": 7.1, "size_of_hydrostatic_d_pC_per_N": 0.0, "largest_longitudinal_g_mV_m_per_N": 17.3, "largest_thickness_coupling_k2_percent": 0.1, "largest_shear_thickness_coupling_k2_percent": 0.6, "largest_clamped_film_e31f_C_per_m2": 0.3, "largest_harvesting_figure_GPa": 0.74, "e_C_per_m2": {"e14": -0.07, "e15": -0.01, "e31": -0.2, "e36": -0.2}, "d_pC_per_N": {"d14": -1.3, "d15": -0.2, "d31": -2.5, "d36": -5.1}, "elastic_constants_GPa": {"C11": 170, "C12": 83.6, "C13": 74.1, "C33": 200, "C44": 52.5, "C66": 44.6, "C16": -4.1}}, "ground_state": {"method": "r²SCAN", "program": "dft", "energy_above_hull_meV_per_atom": 0, "magnetic_order": "antiferromagnetic", "kind_of_order_is_decided_in_this_method": false}, "notes_on_the_results": {"notes": ["The longitudinal e is largest in size along (x, y, z) = (0.72, 0.39, 0.58), at −0.16 C/m². Of that, 0.00 comes from the electrons with the atoms held, and −0.16 from the atoms' shifts, to which the vibration at 100 cm⁻¹ (88% Na, by kinetic energy) gives −0.08.", "A plate's most nearly longitudinal thickness vibration has a coupling k² of up to 0.1%, with the plate's normal along (x, y, z) = (0.75, 0.41, 0.52). Along it, the static permittivity with the cell held is 11.7, and the stiffness against stretching is 174 GPa. A shear thickness vibration's k² is up to 0.6%, with the normal along (x, y, z) = (0.24, 0.73, 0.64). Its motion is along (x, y, z) = (0.93, −0.36, 0.05), with an e of 0.17 C/m² in size and a stiffness at zero field of 45.2 GPa. The static permittivity along that normal is 12.4.", "In a film that its substrate holds in the plane, the transverse coefficient e₃₁,f, which is the charge on its faces for a stretch in the plane, is up to 0.30 C/m² in size, with the film's normal along (x, y, z) = (0.45, 0.24, 0.86). With that normal, e₃₁,f is +0.30 C/m² for a stretch along (x, y, z) = (−0.39, 0.92, −0.06), against −0.12 for one across that. Of the +0.30, 0.00 comes from the electrons with the atoms held, and +0.30 from the atoms' shifts, to which the vibration at 100 cm⁻¹ (88% Na, by kinetic energy) gives +0.22. The harvesting figure e₃₁,f²/ε is up to 0.74 GPa, with the normal along (x, y, z) = (0.54, 0.29, 0.79), where the film's relative permittivity is 13.7.", "In size, the largest longitudinal d is 1.8 pC/N, along (x, y, z) = (0.73, 0.37, 0.58). The largest voltage coefficient g of a plate with electrodes on its faces, which is d over the free crystal's permittivity, both along its normal, is 17.3 mV m/N, along (x, y, z) = (0.76, 0.39, 0.52). The largest shear coefficient of any cut is 7.1 pC/N in size, with the field along c, and the shear in the plane normal to the field. The crystal isn't polar, so an equal pressure on all sides gives no polarisation.", "For comparison, the crystal was relaxed again and calculated wholly in PBEsol. Its volume there is 0.7% smaller. Its gap on the k-mesh is then 3.69 eV. That gives a largest longitudinal e of 0.16 C/m² and d of 2.0 pC/N. That relaxation, and any run in PBEsol with phonons or Berry phases, count in this record's times, but not in its values.", "The remaining notes are on the crystal's structure and ground state.", "The magnetic order is undecided, since the lowest states are too close to rank with confidence."]}, "run_times": {"this_property": ["r²SCAN finite-difference Γ-point phonons with their ground state (30 atoms, 24 k-points, spin-polarised): 18 min on 16 vCPUs (AMD EPYC).", "r²SCAN single point with Berry-phase polarisation, 52 runs (30 atoms, 5×5×5 k-mesh, spin-polarised): 49 s to 2.3 min each on 16 vCPUs, summing to 67 min.", "HSE06 single point (30 atoms, 3×3×3 k-mesh, spin-polarised): 91 s on 16 vCPUs (AMD EPYC).", "HSE06 DFPT permittivity and Born charges with their ground state (30 atoms, 3×3×3 k-mesh, further k-points of its own for the field's response, spin-polarised): 12 min on 32 vCPUs (AMD EPYC).", "PBEsol single point (30 atoms, 24 k-points, spin-polarised): 29 s on 4 vCPUs (AMD EPYC).", "PBEsol single point (30 atoms, 160 k-points, spin-polarised): 47 s on 16 vCPUs (AMD EPYC).", "PBEsol relaxation (30 atoms, 24 k-points, spin-polarised, 5 steps): 21 s on 16 vCPUs (AMD EPYC).", "PBEsol single point with band energies, 3 runs (30 atoms, 160 k-points, spin-polarised): from 61 s (bands at 42 k-points) to 66 s (bands at 64 k-points) on 16 vCPUs (AMD EPYC), summing to 3.1 min.", "PBEsol DFPT Γ-point phonons, permittivity and Born charges with their ground state (30 atoms, 24 k-points, further k-points of its own for the field's response, spin-polarised): 3.2 min on 16 vCPUs (AMD EPYC).", "PBEsol single point with Berry-phase polarisation, 5 runs (30 atoms, 5×5×5 k-mesh, spin-polarised): 38 to 59 s each on 16 vCPUs (AMD EPYC), summing to 3.9 min.", "Together these used 33 vCPU-hours."]}}